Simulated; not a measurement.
{"formula": "K2VBr4F2", "space_group": "I4/mmm", "property": "magnetic ground state among collinear orders", "method": {"name": "r²SCAN+U+rVV10 (U = 1 eV on V)", "program": "dft", "known_error": "On oxides and halides with a U in our tests, it told rightly whether a magnet has a net moment or is an antiferromagnet in 158 of 184, missed measured ordered moments by 0.3 μB on average, and gave an order to 10 of 11 that really have none. Its competing phases and elements may have used any of our builds. Put on one zero, their energies agreed within 0.13 meV per atom in nine of ten, but about one magnetic run in fifty ended in another state."}, "notes": ["The moments are spins alone, and a site's is that within a sphere whose radius is about 0.4 of its atom's shortest bond.", "In our tests on five chlorides and bromides, the gap in r²SCAN with a U was up to 1.5 eV too narrow. We have tested no fluoride, whose gap may be several eV too narrow.", "A U can give moments to a compound with one d electron that really has none, as it does the metal SrVO₃, and VO₂, whose ions really pair."], "caution": "Some of these results are doubtful; see the notes after them.", "values": {"magnetic_order": "antiferromagnetic", "kind_of_order_is_decided_in_this_method": true, "net_moment_μB_per_formula_unit": 0.0, "site_moments_μB": {"V": [0.74, -0.74], "F": [0.03, -0.03]}, "list_of_orders": [{"order": "the ground state's order (spins opposed in half of the V–V pairs at 6.74 Å and all at 7.38 Å)", "energy_meV_per_magnetic_atom": -1.2}, {"order": "spins opposed in half of the V–V pairs at 6.74 Å and half at 7.38 Å", "energy_meV_per_magnetic_atom": -0.6}, {"order": "spins opposed in all of the V–V pairs at 6.74 Å and none at 7.38 Å", "energy_meV_per_magnetic_atom": 0.0}, {"order": "parallel spins", "energy_meV_per_magnetic_atom": 0}]}, "structure": {"cell": {"a": 7.377, "c": 8.535}, "sites": [["K", "4d", 0, 0.5, 0.25], ["V", "2a", 0, 0, 0], ["Br", "8h", 0.2424, 0.2424, 0], ["F", "4e", 0, 0, 0.2064]], "relaxed_in": "r²SCAN+U+rVV10 (U = 1 eV on V)", "starting_structure": "a calculated one, made by putting other elements into a structure from the Materials Project or the Crystallography Open Database and relaxing it with the learned potential PET-OMat"}, "ground_state": {"method": "r²SCAN+U+rVV10", "program": "dft", "energy_above_hull_meV_per_atom": 20}, "notes_on_the_results": {"notes": ["By their coarse meshes of k-points, the list's energies can be several meV off.", "Spins are opposed in half of the V–V pairs at 6.74 Å and in all at 7.38 Å. The spins form alternating (110) layers, 5.2 Å apart. With its spins parallel, the net moment is 1.00 μB per formula unit, which counts the spin outside the spheres too.", "This is the lowest state found from five collinear starts. The list's distances and energies, per V, are from rougher runs with fewer k-points, on the structure relaxed from parallel spins. With the full k-points, and relaxed only where that promised a gain, this state lies 1.2 meV per V below parallel spins. Relaxing this order promised next to no gain, so its structure is the one to which the parallel start relaxed. The list leaves out the state without moments, which lies at +808.", "The electrons with a U may settle in several states, and this is the lowest that a search found in this cell."]}}